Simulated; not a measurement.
{"material": "amorphous B₂Si₂O₇ on GaN", "family": "amorphous insulators on GaN and silicon carbide", "design": {"channel": "GaN", "host": "B", "guest": "Si", "share": 0.5, "nitrogen": 0}, "what": "one periodic stack of amorphous B₂Si₂O₇ and GaN(0001), with two interfaces", "formula": "Ga120B24H18N120O93Si24", "method": "Quenched from the melt with the learned potential PET-MAD, and partly relaxed in r²SCAN with the channel's inner planes held. The barriers use this stack's line-up, HSE06 edges for the channel, and dielectric-dependent PBE0 edges for the vibrating glass. The channel is two mirrored halves, whose backs are capped with hydrogen and face each other across a gap.", "check_against_measurements": {"summary": "Barriers for holes were compared with 18 photoemission values from three groups, mostly of simple oxides on GaN. A change of insulator within one group's values was 0.63 eV off, against 1.03 eV for predicting no change, but among the metal oxides alone it was hardly better than predicting no change. Barriers for electrons failed the same check (1.6 eV off, no better than no change), and oxynitrides, the interface's own dipole and the other properties are unchecked.", "properties": {"barrier for holes": {"bar": "missed, with an error in a change of 0.63 eV, where 0.5 was allowed and predicting no change gives 1.03", "least_change_taken_as_resolved": "0.65 eV"}}, "failed": {"barrier for electrons": "an error in a change of 1.63 eV, against a bar of 0.50 and 1.60 for predicting no change"}}, "known_limit": "Against 12 measured cases on GaN and SiC, ten of this method's conduction edges were within about 0.8 eV, as often high as low. MgO's was about 3 eV too low, and that of an oxide of Al and Ti 1.5 eV too high. So a change in the barrier for electrons between insulators was no better than predicting none.", "caveats": ["By our own rule, a cell is partly crystallised if its cations' strongest Bragg peak is over half a perfect crystal's. Glassy ones have 0.15 to 0.4 of it, and some lie between.", "The hybrid's gaps of these glasses can miss those of real films by about 2 eV either way. Silica's is 9.9 eV against a measured 8.9 (Afanas'ev and Stesmans, 2000), and MgO's barriers on GaN are 2.3 eV for holes and 0.1 for electrons, against a measured 1.2 and 2.8 (Supardan and colleagues, 2019)."], "against_photoemission": "This very pair wasn't compared. In the check's SiO₂ on GaN, the barrier for holes is within 0.1 eV of the median of 2 series of measurements (whose values span 1.2 eV). This design may miss by another amount.", "quench_ps": 13.8, "partly_crystallised": false, "strongest_bragg_peak_of_the_cations": 0.201, "barriers_ev": {"electrons": 3.92, "holes": 3.353}, "r2scan_gap_at_one_k_point_ev": 2.305, "largest_force_left_ev_angstrom": 0.09, "structure_from_learned_potential": {"lattice_angstrom": [[9.567, 5.524, 0.0], [-9.567, 5.524, 0.0], [0.0, 0.0, 47.412]], "sites_fractional": [["Ga", 0.9949, 0.4954, 0.5942], ["Ga", 0.1703, 0.8415, 0.5926], ["Ga", 0.9962, 0.9963, 0.587], ["Ga", 0.1839, 0.3418, 0.5953], ["Ga", 0.3281, 0.6708, 0.5944], ["Ga", 0.3305, 0.1732, 0.5877], ["Ga", 0.5033, 0.5046, 0.5898], ["Ga", 0.6614, 0.8322, 0.5886], ["Ga", 0.491, 0.0021, 0.5932], ["Ga", 0.6512, 0.3176, 0.593], ["Ga", 0.8263, 0.6634, 0.5885], ["Ga", 0.8347, 0.1648, 0.593], ["N", 0.1577, 0.6667, 0.5799], ["N", 0.3297, 0.0082, 0.5768], ["N", 0.1606, 0.1664, 0.5783], ["N", 0.3366, 0.5063, 0.5782], ["N", 0.4939, 0.834, 0.5782], ["N", 0.4981, 0.3338, 0.5768], ["N", 0.6652, 0.6682, 0.5759], ["N", 0.833, 0.0002, 0.5768], ["N", 0.6676, 0.1618, 0.5784], ["N", 0.8228, 0.4904, 0.5802], ["N", 0.9957, 0.8295, 0.5765], ["N", 0.0075, 0.3331, 0.5811], ["Ga", 0.1655, 0.6664, 0.5382], ["Ga", 0.3332, 0.0004, 0.5364], ["Ga", 0.1661, 0.1679, 0.5364], ["Ga", 0.3332, 0.5011, 0.5375], ["Ga", 0.4977, 0.8329, 0.5374], ["Ga", 0.5008, 0.3338, 0.5361], ["Ga", 0.6662, 0.6668, 0.5357], ["Ga", 0.8327, 0.0005, 0.5361], ["Ga", 0.6666, 0.1653, 0.5374], ["Ga", 0.8321, 0.4975, 0.5378], ["Ga", 0.0002, 0.8325, 0.536], ["Ga", 0.0018, 0.3332, 0.5386], ["N", 0.0, 0.5, 0.5235], ["N", 0.1667, 0.8333, 0.5235], ["N", 0.0, 0.0, 0.5235], ["N", 0.1667, 0.3333, 0.5235], ["N", 0.3333, 0.6667, 0.5235], ["N", 0.3333, 0.1667, 0.5235], ["N", 0.5, 0.5, 0.5235], ["N", 0.6667, 0.8333, 0.5235], ["N", 0.5, 0.0, 0.5235], ["N", 0.6667, 0.3333, 0.5235], ["N", 0.8333, 0.6667, 0.5235], ["N", 0.8333, 0.1667, 0.5235], ["Ga", 0.0, 0.5, 0.4822], ["Ga", 0.1667, 0.8333, 0.4822], ["Ga", 0.0, 0.0, 0.4822], ["Ga", 0.1667, 0.3333, 0.4822], ["Ga", 0.3333, 0.6667, 0.4822], ["Ga", 0.3333, 0.1667, 0.4822], ["Ga", 0.5, 0.5, 0.4822], ["Ga", 0.6667, 0.8333, 0.4822], ["Ga", 0.5, 0.0, 0.4822], ["Ga", 0.6667, 0.3333, 0.4822], ["Ga", 0.8333, 0.6667, 0.4822], ["Ga", 0.8333, 0.1667, 0.4822], ["N", 0.1667, 0.6667, 0.4687], ["N", 0.3333, 1.0, 0.4687], ["N", 0.1667, 0.1667, 0.4687], ["N", 0.3333, 0.5, 0.4687], ["N", 0.5, 0.8333, 0.4687], ["N", 0.5, 0.3333, 0.4687], ["N", 0.6667, 0.6667, 0.4687], ["N", 0.8333, 1.0, 0.4687], ["N", 0.6667, 0.1667, 0.4687], ["N", 0.8333, 0.5, 0.4687], ["N", 0.0, 0.8333, 0.4687], ["N", 1.0, 0.3333, 0.4687], ["Ga", 0.1667, 0.6667, 0.4274], ["Ga", 0.3333, 1.0, 0.4274], ["Ga", 0.1667, 0.1667, 0.4274], ["Ga", 0.3333, 0.5, 0.4274], ["Ga", 0.5, 0.8333, 0.4274], ["Ga", 0.5, 0.3333, 0.4274], ["Ga", 0.6667, 0.6667, 0.4274], ["Ga", 0.8333, 1.0, 0.4274], ["Ga", 0.6667, 0.1667, 0.4274], ["Ga", 0.8333, 0.5, 0.4274], ["Ga", 0.0, 0.8333, 0.4274], ["Ga", 1.0, 0.3333, 0.4274], ["N", 0.0, 0.5, 0.4139], ["N", 0.1667, 0.8333, 0.4139], ["N", 0.0, 0.0, 0.4139], ["N", 0.1667, 0.3333, 0.4139], ["N", 0.3333, 0.6667, 0.4139], ["N", 0.3333, 0.1667, 0.4139], ["N", 0.5, 0.5, 0.4139], ["N", 0.6667, 0.8333, 0.4139], ["N", 0.5, 0.0, 0.4139], ["N", 0.6667, 0.3333, 0.4139], ["N", 0.8333, 0.6667, 0.4139], ["N", 0.8333, 0.1667, 0.4139], ["Ga", 0.0, 0.5, 0.3727], ["Ga", 0.1667, 0.8333, 0.3727], ["Ga", 0.0, 0.0, 0.3727], ["Ga", 0.1667, 0.3333, 0.3727], ["Ga", 0.3333, 0.6667, 0.3727], ["Ga", 0.3333, 0.1667, 0.3727], ["Ga", 0.5, 0.5, 0.3727], ["Ga", 0.6667, 0.8333, 0.3727], ["Ga", 0.5, 0.0, 0.3727], ["Ga", 0.6667, 0.3333, 0.3727], ["Ga", 0.8333, 0.6667, 0.3727], ["Ga", 0.8333, 0.1667, 0.3727], ["N", 0.1667, 0.6667, 0.3592], ["N", 0.3333, 1.0, 0.3592], ["N", 0.1667, 0.1667, 0.3592], ["N", 0.3333, 0.5, 0.3592], ["N", 0.5, 0.8333, 0.3592], ["N", 0.5, 0.3333, 0.3592], ["N", 0.6667, 0.6667, 0.3592], ["N", 0.8333, 1.0, 0.3592], ["N", 0.6667, 0.1667, 0.3592], ["N", 0.8333, 0.5, 0.3592], ["N", 0.0, 0.8333, 0.3592], ["N", 1.0, 0.3333, 0.3592], ["H", 0.3333, 1.0, 0.3377], ["H", 0.1667, 0.1667, 0.3377], ["H", 0.3333, 0.5, 0.3377], ["H", 0.5, 0.8333, 0.3377], ["H", 0.6667, 0.6667, 0.3377], ["H", 0.6667, 0.1667, 0.3377], ["H", 0.8333, 0.5, 0.3377], ["H", 0.0, 0.8333, 0.3377], ["H", 1.0, 0.3333, 0.3377], ["Ga", 0.0015, 0.495, 0.0001], ["Ga", 0.1689, 0.8289, 0.0016], ["Ga", 0.9866, 0.9847, 0.9994], ["Ga", 0.1526, 0.3181, 0.0004], ["Ga", 0.3441, 0.6647, 0.9967], ["Ga", 0.3283, 0.1684, 0.0007], ["Ga", 0.4971, 0.5122, 0.9983], ["Ga", 0.6457, 0.813, 1.0], ["Ga", 0.5015, 0.0032, 0.9997], ["Ga", 0.663, 0.3302, 0.9999], ["Ga", 0.8307, 0.6615, 0.0024], ["Ga", 0.8272, 0.162, 0.0027], ["N", 0.1709, 0.6611, 0.0127], ["N", 0.3337, 0.0025, 0.0128], ["N", 0.1529, 0.1522, 0.0137], ["N", 0.3194, 0.4863, 0.0126], ["N", 0.4937, 0.8366, 0.0141], ["N", 0.4989, 0.3394, 0.0122], ["N", 0.6698, 0.663, 0.0152], ["N", 0.8201, 0.989, 0.0121], ["N", 0.6637, 0.167, 0.015], ["N", 0.8332, 0.4964, 0.0127], ["N", 0.9996, 0.8261, 0.0141], ["N", 0.9927, 0.3269, 0.0154], ["Ga", 0.1682, 0.6654, 0.054], ["Ga", 0.3342, 0.0007, 0.0544], ["Ga", 0.1646, 0.1648, 0.0546], ["Ga", 0.3314, 0.4985, 0.0539], ["Ga", 0.4986, 0.8336, 0.0546], ["Ga", 0.5003, 0.3352, 0.0539], ["Ga", 0.6667, 0.666, 0.0555], ["Ga", 0.8315, 0.9981, 0.0542], ["Ga", 0.666, 0.1666, 0.0553], ["Ga", 0.8335, 0.4991, 0.0545], ["Ga", 0.0003, 0.8329, 0.055], ["Ga", 0.9997, 0.333, 0.0555], ["N", 0.0, 0.5, 0.0683], ["N", 0.1667, 0.8333, 0.0683], ["N", 0.0, 0.0, 0.0683], ["N", 0.1667, 0.3333, 0.0683], ["N", 0.3333, 0.6667, 0.0683], ["N", 0.3333, 0.1667, 0.0683], ["N", 0.5, 0.5, 0.0683], ["N", 0.6667, 0.8333, 0.0683], ["N", 0.5, 0.0, 0.0683], ["N", 0.6667, 0.3333, 0.0683], ["N", 0.8333, 0.6667, 0.0683], ["N", 0.8333, 0.1667, 0.0683], ["Ga", 0.0, 0.5, 0.1096], ["Ga", 0.1667, 0.8333, 0.1096], ["Ga", 0.0, 0.0, 0.1096], ["Ga", 0.1667, 0.3333, 0.1096], ["Ga", 0.3333, 0.6667, 0.1096], ["Ga", 0.3333, 0.1667, 0.1096], ["Ga", 0.5, 0.5, 0.1096], ["Ga", 0.6667, 0.8333, 0.1096], ["Ga", 0.5, 0.0, 0.1096], ["Ga", 0.6667, 0.3333, 0.1096], ["Ga", 0.8333, 0.6667, 0.1096], ["Ga", 0.8333, 0.1667, 0.1096], ["N", 0.1667, 0.6667, 0.1231], ["N", 0.3333, 1.0, 0.1231], ["N", 0.1667, 0.1667, 0.1231], ["N", 0.3333, 0.5, 0.1231], ["N", 0.5, 0.8333, 0.1231], ["N", 0.5, 0.3333, 0.1231], ["N", 0.6667, 0.6667, 0.1231], ["N", 0.8333, 1.0, 0.1231], ["N", 0.6667, 0.1667, 0.1231], ["N", 0.8333, 0.5, 0.1231], ["N", 0.0, 0.8333, 0.1231], ["N", 1.0, 0.3333, 0.1231], ["Ga", 0.1667, 0.6667, 0.1643], ["Ga", 0.3333, 1.0, 0.1643], ["Ga", 0.1667, 0.1667, 0.1643], ["Ga", 0.3333, 0.5, 0.1643], ["Ga", 0.5, 0.8333, 0.1643], ["Ga", 0.5, 0.3333, 0.1643], ["Ga", 0.6667, 0.6667, 0.1643], ["Ga", 0.8333, 1.0, 0.1643], ["Ga", 0.6667, 0.1667, 0.1643], ["Ga", 0.8333, 0.5, 0.1643], ["Ga", 0.0, 0.8333, 0.1643], ["Ga", 1.0, 0.3333, 0.1643], ["N", 0.0, 0.5, 0.1778], ["N", 0.1667, 0.8333, 0.1778], ["N", 0.0, 0.0, 0.1778], ["N", 0.1667, 0.3333, 0.1778], ["N", 0.3333, 0.6667, 0.1778], ["N", 0.3333, 0.1667, 0.1778], ["N", 0.5, 0.5, 0.1778], ["N", 0.6667, 0.8333, 0.1778], ["N", 0.5, 0.0, 0.1778], ["N", 0.6667, 0.3333, 0.1778], ["N", 0.8333, 0.6667, 0.1778], ["N", 0.8333, 0.1667, 0.1778], ["Ga", 0.0, 0.5, 0.2191], ["Ga", 0.1667, 0.8333, 0.2191], ["Ga", 0.0, 0.0, 0.2191], ["Ga", 0.1667, 0.3333, 0.2191], ["Ga", 0.3333, 0.6667, 0.2191], ["Ga", 0.3333, 0.1667, 0.2191], ["Ga", 0.5, 0.5, 0.2191], ["Ga", 0.6667, 0.8333, 0.2191], ["Ga", 0.5, 0.0, 0.2191], ["Ga", 0.6667, 0.3333, 0.2191], ["Ga", 0.8333, 0.6667, 0.2191], ["Ga", 0.8333, 0.1667, 0.2191], ["N", 0.1667, 0.6667, 0.2326], ["N", 0.3333, 1.0, 0.2326], ["N", 0.1667, 0.1667, 0.2326], ["N", 0.3333, 0.5, 0.2326], ["N", 0.5, 0.8333, 0.2326], ["N", 0.5, 0.3333, 0.2326], ["N", 0.6667, 0.6667, 0.2326], ["N", 0.8333, 1.0, 0.2326], ["N", 0.6667, 0.1667, 0.2326], ["N", 0.8333, 0.5, 0.2326], ["N", 0.0, 0.8333, 0.2326], ["N", 1.0, 0.3333, 0.2326], ["H", 0.3333, 1.0, 0.2541], ["H", 0.1667, 0.1667, 0.2541], ["H", 0.3333, 0.5, 0.2541], ["H", 0.5, 0.8333, 0.2541], ["H", 0.6667, 0.6667, 0.2541], ["H", 0.6667, 0.1667, 0.2541], ["H", 0.8333, 0.5, 0.2541], ["H", 0.0, 0.8333, 0.2541], ["H", 1.0, 0.3333, 0.2541], ["Si", 0.6799, 0.5321, 0.9348], ["O", 0.6949, 0.5085, 0.863], ["O", 0.2989, 0.3292, 0.9176], ["O", 0.4457, 0.2818, 0.6632], ["O", 0.1768, 0.3817, 0.7814], ["Si", 0.2824, 0.6617, 0.6589], ["O", 0.8437, 0.0897, 0.8816], ["O", 0.0983, 0.138, 0.8053], ["B", 0.4504, 0.0262, 0.7887], ["O", 0.6563, 0.606, 0.9065], ["B", 0.1477, 0.6363, 0.8346], ["O", 0.956, 0.7951, 0.9243], ["B", 0.3935, 0.7972, 0.8437], ["O", 0.2224, 0.415, 0.8802], ["O", 0.2984, 0.1293, 0.722], ["O", 0.8367, 0.3065, 0.8682], ["O", 0.3304, 0.6545, 0.7694], ["O", 0.0427, 0.4952, 0.7224], ["O", 0.9414, 0.9757, 0.6397], ["O", 0.79, 0.6485, 0.9583], ["B", 0.1647, 0.5085, 0.7114], ["Si", 0.3896, 0.2883, 0.938], ["B", 0.3053, 0.4159, 0.8586], ["Si", 0.6714, 0.1703, 0.949], ["O", 0.3622, 0.8899, 0.7959], ["O", 0.6674, 0.614, 0.6776], ["O", 0.6727, 0.8377, 0.6264], ["O", 0.9671, 0.3031, 0.9163], ["O", 0.5138, 0.3513, 0.8228], ["O", 0.6721, 0.5829, 0.7458], ["O", 0.5285, 0.4354, 0.95], ["O", 0.6391, 0.8484, 0.8953], ["O", 0.7279, 0.9423, 0.6751], ["O", 0.742, 0.463, 0.9118], ["O", 0.7818, 0.4783, 0.6531], ["Si", 0.7004, 0.1253, 0.7555], ["O", 0.7116, 0.8917, 0.8414], ["O", 0.2271, 0.4927, 0.9274], ["B", 0.5308, 0.2707, 0.8036], ["O", 0.5046, 0.6664, 0.976], ["Si", 0.009, 0.9703, 0.8027], ["O", 0.1481, 0.6424, 0.8058], ["O", 0.2706, 0.5849, 0.6292], ["O", 0.9896, 0.2881, 0.8247], ["O", 0.2792, 0.3128, 0.6266], ["O", 0.8315, 0.5043, 0.7166], ["B", 0.9295, 0.4724, 0.7066], ["O", 0.5429, 0.0541, 0.7674], ["O", 0.4432, 0.4642, 0.8635], ["O", 0.3554, 0.0131, 0.6597], ["O", 0.3935, 0.0512, 0.8791], ["Si", 0.7662, 0.9272, 0.8736], ["O", 0.9911, 0.9002, 0.8333], ["O", 0.421, 0.5, 0.672], ["O", 0.8256, 0.191, 0.9622], ["O", 0.4382, 0.4925, 0.7619], ["O", 0.2412, 0.4712, 0.7283], ["Si", 0.1262, 0.2943, 0.8107], ["O", 0.5494, 0.4924, 0.6263], ["O", 0.9055, 0.617, 0.7708], ["O", 0.9628, 0.4525, 0.6316], ["O", 0.5463, 0.7041, 0.7019], ["B", 0.4459, 0.9646, 0.8787], ["O", 0.1219, 0.9026, 0.6262], ["O", 0.8061, 0.2618, 0.7742], ["O", 0.284, 0.6975, 0.9534], ["Si", 0.7912, 0.6244, 0.6592], ["O", 0.8144, 0.3796, 0.817], ["Si", 0.9873, 0.3234, 0.9502], ["B", 0.5137, 0.8191, 0.9054], ["B", 0.3063, 0.8893, 0.6462], ["O", 0.8627, 0.9243, 0.7875], ["B", 0.7474, 0.9243, 0.778], ["O", 0.0555, 0.819, 0.8735], ["O", 0.91, 0.8965, 0.965], ["O", 0.6377, 0.3288, 0.784], ["B", 0.1987, 0.7534, 0.9451], ["Si", 0.5671, 0.8465, 0.6866], ["O", 0.9224, 0.4189, 0.6804], ["Si", 0.9801, 0.8512, 0.6428], ["Si", 0.5683, 0.4888, 0.8421], ["O", 0.4934, 0.3804, 0.7251], ["O", 0.2138, 0.7637, 0.6586], ["O", 0.1647, 0.7463, 0.917], ["O", 0.6171, 0.629, 0.8235], ["Si", 0.8277, 0.6087, 0.7404], ["O", 0.6033, 0.1719, 0.6794], ["O", 0.3555, 0.8797, 0.6198], ["O", 0.1752, 0.7655, 0.7565], ["B", 0.9734, 0.8647, 0.861], ["B", 0.3171, 0.6287, 0.9322], ["O", 0.9995, 0.4658, 0.9619], ["O", 0.4826, 0.9285, 0.8536], ["Si", 0.922, 0.3741, 0.8394], ["B", 0.8951, 0.7922, 0.9488], ["B", 0.8911, 0.4486, 0.6545], ["O", 0.4416, 0.7199, 0.8303], ["O", 0.8165, 0.1208, 0.6307], ["B", 0.5411, 0.6029, 0.6839], ["O", 0.4363, 0.6917, 0.9173], ["O", 0.2127, 0.0064, 0.9119], ["B", 0.3899, 0.2514, 0.7233], ["B", 0.7591, 0.3292, 0.7913], ["O", 0.9474, 0.7732, 0.7335], ["O", 0.6659, 0.3042, 0.9613], ["Si", 0.0979, 0.8419, 0.9066], ["O", 0.5468, 0.1906, 0.6237], ["O", 0.8393, 0.7088, 0.6273], ["O", 0.8773, 0.874, 0.8773], ["O", 0.4484, 0.7782, 0.6627], ["Si", 0.4181, 0.3955, 0.6468], ["O", 0.5429, 0.9566, 0.7048], ["O", 0.6962, 0.1689, 0.9151], ["O", 0.4398, 0.2068, 0.9165], ["O", 0.3071, 0.1938, 0.9639], ["O", 0.4426, 0.1286, 0.8038], ["Si", 0.7865, 0.9732, 0.643], ["B", 0.251, 0.412, 0.9081], ["O", 0.4585, 0.9058, 0.9031], ["Si", 0.4914, 0.1667, 0.6565], ["O", 0.7022, 0.1773, 0.7234], ["B", 0.5342, 0.487, 0.745], ["Si", 0.0362, 0.7762, 0.7617], ["O", 0.2557, 0.3744, 0.8322], ["B", 0.614, 0.1009, 0.702], ["O", 0.0821, 0.9055, 0.783], ["O", 0.0405, 0.5298, 0.8483], ["O", 0.9382, 0.759, 0.6717], ["Si", 0.2931, 0.4978, 0.7607], ["Si", 0.2589, 0.7397, 0.7816], ["Si", 0.8346, 0.2186, 0.8954], ["B", 0.7012, 0.5272, 0.8912], ["O", 0.6216, 0.8311, 0.7897], ["O", 0.5495, 0.025, 0.9617], ["O", 0.2111, 0.5576, 0.6851], ["O", 0.2554, 0.7356, 0.8503], ["O", 0.7567, 0.0153, 0.7575], ["O", 0.0904, 0.2768, 0.9639], ["B", 0.3478, 0.0869, 0.9029], ["O", 0.1572, 0.8173, 0.9633], ["Si", 0.6012, 0.7668, 0.8213]]}, "structure_after_r2scan": {"lattice_angstrom": [[9.567, 5.524, 0.0], [-9.567, 5.524, 0.0], [0.0, 0.0, 47.412]], "sites_fractional": [["Ga", 0.997, 0.4964, 0.5946], ["Ga", 0.1721, 0.842, 0.5921], ["Ga", 0.9966, 0.9981, 0.5886], ["Ga", 0.1854, 0.3419, 0.5962], ["Ga", 0.3318, 0.6714, 0.5945], ["Ga", 0.3331, 0.1713, 0.5872], ["Ga", 0.504, 0.5045, 0.5903], ["Ga", 0.6637, 0.8329, 0.5887], ["Ga", 0.4938, 0.0004, 0.5924], ["Ga", 0.6534, 0.32, 0.5937], ["Ga", 0.8287, 0.6643, 0.5887], ["Ga", 0.8358, 0.1663, 0.5925], ["N", 0.1609, 0.6676, 0.5803], ["N", 0.332, 0.0069, 0.5764], ["N", 0.1633, 0.1672, 0.579], ["N", 0.3371, 0.5058, 0.5785], ["N", 0.4963, 0.8334, 0.578], ["N", 0.4994, 0.3342, 0.577], ["N", 0.667, 0.6682, 0.5762], ["N", 0.8345, 0.0014, 0.5767], ["N", 0.6676, 0.1629, 0.5786], ["N", 0.8253, 0.4917, 0.5805], ["N", 0.9973, 0.8318, 0.5769], ["N", 0.009, 0.3345, 0.5812], ["Ga", 0.166, 0.6664, 0.5383], ["Ga", 0.3334, 0.0002, 0.536], ["Ga", 0.1658, 0.1678, 0.5368], ["Ga", 0.3333, 0.501, 0.5377], ["Ga", 0.4982, 0.8326, 0.5373], ["Ga", 0.5012, 0.3342, 0.5362], ["Ga", 0.6664, 0.6668, 0.5359], ["Ga", 0.8331, 0.0006, 0.5362], ["Ga", 0.6667, 0.1656, 0.5375], ["Ga", 0.8322, 0.4976, 0.5379], ["Ga", 0.0001, 0.8331, 0.5363], ["Ga", 0.0023, 0.3336, 0.5388], ["N", 0.0, 0.5, 0.5235], ["N", 0.1667, 0.8333, 0.5235], ["N", 0.0, 0.0, 0.5235], ["N", 0.1667, 0.3333, 0.5235], ["N", 0.3333, 0.6667, 0.5235], ["N", 0.3333, 0.1667, 0.5235], ["N", 0.5, 0.5, 0.5235], ["N", 0.6667, 0.8333, 0.5235], ["N", 0.5, 0.0, 0.5235], ["N", 0.6667, 0.3333, 0.5235], ["N", 0.8333, 0.6667, 0.5235], ["N", 0.8333, 0.1667, 0.5235], ["Ga", 0.0, 0.5, 0.4822], ["Ga", 0.1667, 0.8333, 0.4822], ["Ga", 0.0, 0.0, 0.4822], ["Ga", 0.1667, 0.3333, 0.4822], ["Ga", 0.3333, 0.6667, 0.4822], ["Ga", 0.3333, 0.1667, 0.4822], ["Ga", 0.5, 0.5, 0.4822], ["Ga", 0.6667, 0.8333, 0.4822], ["Ga", 0.5, 0.0, 0.4822], ["Ga", 0.6667, 0.3333, 0.4822], ["Ga", 0.8333, 0.6667, 0.4822], ["Ga", 0.8333, 0.1667, 0.4822], ["N", 0.1667, 0.6667, 0.4687], ["N", 0.3333, 1.0, 0.4687], ["N", 0.1667, 0.1667, 0.4687], ["N", 0.3333, 0.5, 0.4687], ["N", 0.5, 0.8333, 0.4687], ["N", 0.5, 0.3333, 0.4687], ["N", 0.6667, 0.6667, 0.4687], ["N", 0.8333, 1.0, 0.4687], ["N", 0.6667, 0.1667, 0.4687], ["N", 0.8333, 0.5, 0.4687], ["N", 0.0, 0.8333, 0.4687], ["N", 1.0, 0.3333, 0.4687], ["Ga", 0.1667, 0.6667, 0.4274], ["Ga", 0.3333, 1.0, 0.4274], ["Ga", 0.1667, 0.1667, 0.4274], ["Ga", 0.3333, 0.5, 0.4274], ["Ga", 0.5, 0.8333, 0.4274], ["Ga", 0.5, 0.3333, 0.4274], ["Ga", 0.6667, 0.6667, 0.4274], ["Ga", 0.8333, 1.0, 0.4274], ["Ga", 0.6667, 0.1667, 0.4274], ["Ga", 0.8333, 0.5, 0.4274], ["Ga", 0.0, 0.8333, 0.4274], ["Ga", 1.0, 0.3333, 0.4274], ["N", 0.0, 0.5, 0.4139], ["N", 0.1667, 0.8333, 0.4139], ["N", 0.0, 0.0, 0.4139], ["N", 0.1667, 0.3333, 0.4139], ["N", 0.3333, 0.6667, 0.4139], ["N", 0.3333, 0.1667, 0.4139], ["N", 0.5, 0.5, 0.4139], ["N", 0.6667, 0.8333, 0.4139], ["N", 0.5, 0.0, 0.4139], ["N", 0.6667, 0.3333, 0.4139], ["N", 0.8333, 0.6667, 0.4139], ["N", 0.8333, 0.1667, 0.4139], ["Ga", 0.0, 0.5, 0.3727], ["Ga", 0.1667, 0.8333, 0.3727], ["Ga", 0.0, 0.0, 0.3727], ["Ga", 0.1667, 0.3333, 0.3727], ["Ga", 0.3333, 0.6667, 0.3727], ["Ga", 0.3333, 0.1667, 0.3727], ["Ga", 0.5, 0.5, 0.3727], ["Ga", 0.6667, 0.8333, 0.3727], ["Ga", 0.5, 0.0, 0.3727], ["Ga", 0.6667, 0.3333, 0.3727], ["Ga", 0.8333, 0.6667, 0.3727], ["Ga", 0.8333, 0.1667, 0.3727], ["N", 0.1667, 0.6667, 0.3592], ["N", 0.3333, 1.0, 0.3592], ["N", 0.1667, 0.1667, 0.3592], ["N", 0.3333, 0.5, 0.3592], ["N", 0.5, 0.8333, 0.3592], ["N", 0.5, 0.3333, 0.3592], ["N", 0.6667, 0.6667, 0.3592], ["N", 0.8333, 1.0, 0.3592], ["N", 0.6667, 0.1667, 0.3592], ["N", 0.8333, 0.5, 0.3592], ["N", 0.0, 0.8333, 0.3592], ["N", 1.0, 0.3333, 0.3592], ["H", 0.3333, 1.0, 0.3377], ["H", 0.1667, 0.1667, 0.3377], ["H", 0.3333, 0.5, 0.3377], ["H", 0.5, 0.8333, 0.3377], ["H", 0.6667, 0.6667, 0.3377], ["H", 0.6667, 0.1667, 0.3377], ["H", 0.8333, 0.5, 0.3377], ["H", 0.0, 0.8333, 0.3377], ["H", 1.0, 0.3333, 0.3377], ["Ga", 0.0077, 0.5011, 0.0005], ["Ga", 0.1747, 0.8343, 0.0017], ["Ga", 0.9956, 0.9925, 0.9997], ["Ga", 0.1614, 0.3258, 0.0007], ["Ga", 0.3489, 0.6704, 0.9975], ["Ga", 0.3361, 0.1757, 0.0003], ["Ga", 0.503, 0.5171, 0.9988], ["Ga", 0.6497, 0.817, 0.9999], ["Ga", 0.5099, 0.0095, 0.9988], ["Ga", 0.6698, 0.336, 0.0], ["Ga", 0.8386, 0.6685, 0.0022], ["Ga", 0.8342, 0.1675, 0.0024], ["N", 0.1763, 0.6668, 0.0132], ["N", 0.3411, 0.0086, 0.0121], ["N", 0.1611, 0.159, 0.0136], ["N", 0.3264, 0.493, 0.0133], ["N", 0.4995, 0.8426, 0.0141], ["N", 0.5061, 0.345, 0.0126], ["N", 0.6762, 0.6682, 0.0151], ["N", 0.8258, 0.993, 0.0115], ["N", 0.6706, 0.172, 0.0148], ["N", 0.8391, 0.5023, 0.0127], ["N", 0.0055, 0.8321, 0.0142], ["N", 0.9989, 0.3315, 0.0153], ["Ga", 0.1687, 0.6662, 0.0542], ["Ga", 0.3354, 0.0018, 0.0541], ["Ga", 0.1657, 0.1657, 0.0546], ["Ga", 0.3321, 0.4993, 0.0543], ["Ga", 0.4991, 0.8345, 0.0547], ["Ga", 0.5013, 0.3359, 0.054], ["Ga", 0.6673, 0.6664, 0.0555], ["Ga", 0.8318, 0.9984, 0.054], ["Ga", 0.6666, 0.1669, 0.0552], ["Ga", 0.8341, 0.4999, 0.0545], ["Ga", 0.0007, 0.8333, 0.0551], ["Ga", 0.0003, 0.3335, 0.0555], ["N", 0.0, 0.5, 0.0683], ["N", 0.1667, 0.8333, 0.0683], ["N", 0.0, 0.0, 0.0683], ["N", 0.1667, 0.3333, 0.0683], ["N", 0.3333, 0.6667, 0.0683], ["N", 0.3333, 0.1667, 0.0683], ["N", 0.5, 0.5, 0.0683], ["N", 0.6667, 0.8333, 0.0683], ["N", 0.5, 0.0, 0.0683], ["N", 0.6667, 0.3333, 0.0683], ["N", 0.8333, 0.6667, 0.0683], ["N", 0.8333, 0.1667, 0.0683], ["Ga", 0.0, 0.5, 0.1096], ["Ga", 0.1667, 0.8333, 0.1096], ["Ga", 0.0, 0.0, 0.1096], ["Ga", 0.1667, 0.3333, 0.1096], ["Ga", 0.3333, 0.6667, 0.1096], ["Ga", 0.3333, 0.1667, 0.1096], ["Ga", 0.5, 0.5, 0.1096], ["Ga", 0.6667, 0.8333, 0.1096], ["Ga", 0.5, 0.0, 0.1096], ["Ga", 0.6667, 0.3333, 0.1096], ["Ga", 0.8333, 0.6667, 0.1096], ["Ga", 0.8333, 0.1667, 0.1096], ["N", 0.1667, 0.6667, 0.1231], ["N", 0.3333, 1.0, 0.1231], ["N", 0.1667, 0.1667, 0.1231], ["N", 0.3333, 0.5, 0.1231], ["N", 0.5, 0.8333, 0.1231], ["N", 0.5, 0.3333, 0.1231], ["N", 0.6667, 0.6667, 0.1231], ["N", 0.8333, 1.0, 0.1231], ["N", 0.6667, 0.1667, 0.1231], ["N", 0.8333, 0.5, 0.1231], ["N", 0.0, 0.8333, 0.1231], ["N", 1.0, 0.3333, 0.1231], ["Ga", 0.1667, 0.6667, 0.1643], ["Ga", 0.3333, 1.0, 0.1643], ["Ga", 0.1667, 0.1667, 0.1643], ["Ga", 0.3333, 0.5, 0.1643], ["Ga", 0.5, 0.8333, 0.1643], ["Ga", 0.5, 0.3333, 0.1643], ["Ga", 0.6667, 0.6667, 0.1643], ["Ga", 0.8333, 1.0, 0.1643], ["Ga", 0.6667, 0.1667, 0.1643], ["Ga", 0.8333, 0.5, 0.1643], ["Ga", 0.0, 0.8333, 0.1643], ["Ga", 1.0, 0.3333, 0.1643], ["N", 0.0, 0.5, 0.1778], ["N", 0.1667, 0.8333, 0.1778], ["N", 0.0, 0.0, 0.1778], ["N", 0.1667, 0.3333, 0.1778], ["N", 0.3333, 0.6667, 0.1778], ["N", 0.3333, 0.1667, 0.1778], ["N", 0.5, 0.5, 0.1778], ["N", 0.6667, 0.8333, 0.1778], ["N", 0.5, 0.0, 0.1778], ["N", 0.6667, 0.3333, 0.1778], ["N", 0.8333, 0.6667, 0.1778], ["N", 0.8333, 0.1667, 0.1778], ["Ga", 0.0, 0.5, 0.2191], ["Ga", 0.1667, 0.8333, 0.2191], ["Ga", 0.0, 0.0, 0.2191], ["Ga", 0.1667, 0.3333, 0.2191], ["Ga", 0.3333, 0.6667, 0.2191], ["Ga", 0.3333, 0.1667, 0.2191], ["Ga", 0.5, 0.5, 0.2191], ["Ga", 0.6667, 0.8333, 0.2191], ["Ga", 0.5, 0.0, 0.2191], ["Ga", 0.6667, 0.3333, 0.2191], ["Ga", 0.8333, 0.6667, 0.2191], ["Ga", 0.8333, 0.1667, 0.2191], ["N", 0.1667, 0.6667, 0.2326], ["N", 0.3333, 1.0, 0.2326], ["N", 0.1667, 0.1667, 0.2326], ["N", 0.3333, 0.5, 0.2326], ["N", 0.5, 0.8333, 0.2326], ["N", 0.5, 0.3333, 0.2326], ["N", 0.6667, 0.6667, 0.2326], ["N", 0.8333, 1.0, 0.2326], ["N", 0.6667, 0.1667, 0.2326], ["N", 0.8333, 0.5, 0.2326], ["N", 0.0, 0.8333, 0.2326], ["N", 1.0, 0.3333, 0.2326], ["H", 0.3333, 1.0, 0.2541], ["H", 0.1667, 0.1667, 0.2541], ["H", 0.3333, 0.5, 0.2541], ["H", 0.5, 0.8333, 0.2541], ["H", 0.6667, 0.6667, 0.2541], ["H", 0.6667, 0.1667, 0.2541], ["H", 0.8333, 0.5, 0.2541], ["H", 0.0, 0.8333, 0.2541], ["H", 1.0, 0.3333, 0.2541], ["Si", 0.7141, 0.5631, 0.9352], ["O", 0.7404, 0.556, 0.8636], ["O", 0.3411, 0.3632, 0.9172], ["O", 0.4495, 0.2934, 0.6651], ["O", 0.2237, 0.4245, 0.7827], ["Si", 0.3053, 0.6839, 0.6601], ["O", 0.8737, 0.1193, 0.8816], ["O", 0.1472, 0.1813, 0.8066], ["B", 0.4944, 0.0671, 0.7914], ["O", 0.6921, 0.6409, 0.9077], ["B", 0.1914, 0.6732, 0.8347], ["O", 0.9874, 0.819, 0.9229], ["B", 0.4405, 0.8361, 0.842], ["O", 0.271, 0.4619, 0.8814], ["O", 0.4034, 0.1535, 0.7335], ["O", 0.8741, 0.3411, 0.8681], ["O", 0.3742, 0.6971, 0.7701], ["O", 0.0741, 0.5218, 0.7241], ["O", 0.95, 0.9801, 0.6359], ["O", 0.8252, 0.6789, 0.9588], ["B", 0.1968, 0.5372, 0.7131], ["Si", 0.4243, 0.3164, 0.9383], ["B", 0.3522, 0.4649, 0.8594], ["Si", 0.6918, 0.1856, 0.9485], ["O", 0.3988, 0.9301, 0.7968], ["O", 0.677, 0.6215, 0.678], ["O", 0.6789, 0.8425, 0.6265], ["O", 0.9955, 0.33, 0.9165], ["O", 0.5557, 0.3924, 0.825], ["O", 0.7175, 0.6297, 0.7457], ["O", 0.5646, 0.4621, 0.9506], ["O", 0.6692, 0.8703, 0.8914], ["O", 0.7496, 0.9521, 0.675], ["O", 0.7787, 0.4974, 0.9121], ["O", 0.7983, 0.4893, 0.6561], ["Si", 0.7444, 0.1706, 0.7565], ["O", 0.7586, 0.9351, 0.8389], ["O", 0.2761, 0.5302, 0.9291], ["B", 0.5723, 0.3116, 0.8057], ["O", 0.5082, 0.669, 0.9761], ["Si", 0.0587, 0.0144, 0.8024], ["O", 0.1884, 0.6823, 0.806], ["O", 0.2933, 0.605, 0.6307], ["O", 0.0317, 0.3271, 0.8251], ["O", 0.2772, 0.3241, 0.6291], ["O", 0.8712, 0.5439, 0.7175], ["B", 0.9633, 0.5027, 0.7079], ["O", 0.5987, 0.0935, 0.7732], ["O", 0.4922, 0.5215, 0.8634], ["O", 0.3638, 0.0294, 0.6599], ["O", 0.4335, 0.0848, 0.8789], ["Si", 0.8031, 0.9599, 0.8718], ["O", 0.0364, 0.9376, 0.8323], ["O", 0.4319, 0.5149, 0.6732], ["O", 0.845, 0.2049, 0.9619], ["O", 0.4847, 0.5392, 0.7627], ["O", 0.28, 0.5085, 0.7298], ["Si", 0.1715, 0.3364, 0.8118], ["O", 0.5493, 0.4966, 0.6268], ["O", 0.9497, 0.6646, 0.7711], ["O", 0.9746, 0.463, 0.6325], ["O", 0.5653, 0.72, 0.7027], ["B", 0.4853, 0.9978, 0.8773], ["O", 0.1307, 0.9028, 0.6263], ["O", 0.8507, 0.3167, 0.7726], ["O", 0.3124, 0.7259, 0.955], ["Si", 0.8028, 0.6336, 0.6604], ["O", 0.8562, 0.4197, 0.8174], ["Si", 0.0064, 0.3403, 0.9505], ["B", 0.5513, 0.8491, 0.9044], ["B", 0.3192, 0.9054, 0.6467], ["O", 0.9156, 0.9725, 0.7865], ["B", 0.8005, 0.9724, 0.7768], ["O", 0.0935, 0.8515, 0.8728], ["O", 0.954, 0.9315, 0.9629], ["O", 0.6763, 0.3714, 0.7854], ["B", 0.2201, 0.7711, 0.9454], ["Si", 0.5905, 0.8651, 0.688], ["O", 0.9511, 0.4428, 0.6821], ["Si", 0.9886, 0.8563, 0.6421], ["Si", 0.6149, 0.5362, 0.8424], ["O", 0.538, 0.416, 0.7283], ["O", 0.2308, 0.7802, 0.6598], ["O", 0.1957, 0.7699, 0.9169], ["O", 0.6665, 0.6717, 0.8222], ["Si", 0.8728, 0.654, 0.7406], ["O", 0.6106, 0.1847, 0.6811], ["O", 0.3696, 0.8934, 0.6208], ["O", 0.2183, 0.8044, 0.7563], ["B", 0.0147, 0.9004, 0.8599], ["B", 0.3633, 0.666, 0.935], ["O", 0.017, 0.4815, 0.9623], ["O", 0.5258, 0.9685, 0.8519], ["Si", 0.963, 0.4125, 0.8397], ["B", 0.9337, 0.8219, 0.9481], ["B", 0.9102, 0.4635, 0.6563], ["O", 0.4907, 0.7637, 0.8276], ["O", 0.8236, 0.1265, 0.6303], ["B", 0.5535, 0.6162, 0.6845], ["O", 0.4863, 0.7362, 0.9214], ["O", 0.2501, 0.0303, 0.912], ["B", 0.4663, 0.2804, 0.7309], ["B", 0.8007, 0.3746, 0.7914], ["O", 0.9949, 0.8165, 0.7328], ["O", 0.6842, 0.3162, 0.9616], ["Si", 0.132, 0.8677, 0.9061], ["O", 0.5608, 0.2103, 0.6257], ["O", 0.8476, 0.7106, 0.6278], ["O", 0.9171, 0.9105, 0.8757], ["O", 0.4696, 0.8038, 0.6646], ["Si", 0.4201, 0.4049, 0.6481], ["O", 0.5776, 0.9793, 0.7071], ["O", 0.7242, 0.1948, 0.9146], ["O", 0.474, 0.2327, 0.9174], ["O", 0.3352, 0.2241, 0.9639], ["O", 0.4847, 0.1695, 0.8061], ["Si", 0.7952, 0.9793, 0.6422], ["B", 0.298, 0.4524, 0.9092], ["O", 0.4926, 0.9318, 0.9011], ["Si", 0.5012, 0.1829, 0.6579], ["O", 0.7214, 0.2072, 0.7246], ["B", 0.5805, 0.5308, 0.7464], ["Si", 0.083, 0.821, 0.7613], ["O", 0.2989, 0.4173, 0.8335], ["B", 0.6329, 0.122, 0.7039], ["O", 0.1328, 0.953, 0.782], ["O", 0.0832, 0.5674, 0.8486], ["O", 0.9474, 0.7744, 0.6721], ["Si", 0.3377, 0.5406, 0.7617], ["Si", 0.3002, 0.7804, 0.782], ["Si", 0.8647, 0.2485, 0.8952], ["B", 0.7407, 0.5664, 0.892], ["O", 0.6738, 0.8713, 0.787], ["O", 0.5695, 0.0392, 0.961], ["O", 0.2368, 0.5809, 0.6863], ["O", 0.3035, 0.7682, 0.8501], ["O", 0.8121, 0.0702, 0.7577], ["O", 0.1138, 0.2988, 0.9634], ["B", 0.3846, 0.1141, 0.9031], ["O", 0.1647, 0.8232, 0.9634], ["Si", 0.6499, 0.809, 0.8187]]}, "definitions": "The barrier for holes is the channel's valence edge less the insulator's, and that for electrons is the insulator's conduction edge less the channel's. By our own rule, the glass's valence edge passes over one filled level for every 20 anions, which in oxides usually puts it 0.2 to 0.7 eV under the highest, and with nitrogen can put it further. Its conduction edge passes over up to as many empty levels that are spread over fewer than ten atoms.", "run_times": ["r²SCAN and HSE06 on the channel's crystal (4 atoms): 11 s on 16 vCPUs (Intel Xeon).", "melt, quench and vibrations of the glass with PET-MAD, 6 runs (121 atoms): 1,122 to 1,188 s each on 4 vCPUs (Intel Xeon).", "r²SCAN relaxation of the glass in the DFT code, 6 runs (121 atoms): 136 to 361 s each on 16 vCPUs (AMD EPYC, Intel Xeon).", "levels of the glass in the DFT code, once with HSE06 and twice with dielectric-dependent PBE0, 6 runs (121 atoms): 180 to 384 s each on 16 vCPUs (AMD EPYC, Intel Xeon).", "melt and quench of the insulator on the channel with PET-MAD, 10 runs (309 atoms): 1,429 to 2,361 s each on 16 vCPUs (AMD EPYC).", "r²SCAN relaxation of the stack in the DFT code, 10 runs (399 atoms): 293 to 725 s each on 16 vCPUs (AMD EPYC, Intel Xeon)."]}